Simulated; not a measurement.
{"formula": "ZrO2", "space_group": "Pbca", "property": "vacancy", "of": {"defect": "O vacancy", "site": ["O", "8c", 0.0021, 0.0222, 0.7388], "charge": 0}, "method": {"name": "r²SCAN supercell, relaxed in a fixed cell", "program": "dft", "known_error": "In 25 pure metals the vacancy's energy was 0.3 eV from the measured one on average and up to 1.1 eV off, and O's in twelve oxides 0.8 eV and up to 1.9; no alloy or metallic compound was checked, and of magnetic compounds only two oxides, whose O vacancies were 0.3 and 0.9 eV too high."}, "notes": ["It is in a supercell of 96 atoms that repeats every 10.5 Å.", "In the compound the chemical potential of O is at most its element's, and wherever it is lower, the vacancy costs less by as much.", "Only the neutral defect was calculated, though in a crystal with a gap a charged one may cost less.", "An element's sites are numbered in the order in which the structure lists them.", "The remaining notes are on the crystal's structure and ground state.", "The gap in r²SCAN is typically 20 to 30% too narrow, by our tests."], "values": {"formation_energy_with_its_atom_put_in_its_element_eV": 6.24, "the_same_with_no_atom_moved_eV": 6.37, "element_as": "O₂ molecules", "change_of_net_moment_muB": 0.0}, "structure": {"cell": {"a": 5.099, "b": 10.092, "c": 5.27}, "sites": [["Zr", "8c", 0.247, 0.1156, 0.0342], ["O", "8c", 0.0021, 0.0222, 0.7388], ["O", "8c", 0.1277, 0.7104, 0.3742]], "relaxed_in": "r²SCAN", "starting_structure": "a calculated one from the Materials Project"}, "ground_state": {"method": "r²SCAN", "program": "dft", "energy_above_hull_meV_per_atom": 13, "magnetic_order": "none"}, "notes_on_the_results": {"notes": ["Of the sites that DFT relaxed, the cheapest is O1.", "Relaxing moves the nearest atoms: 4 Zr by under 0.01 Å on average; 4 O by 0.06 Å inwards on average.", "The crystal's gap in r²SCAN is 4.28 eV, and the vacancy leaves 2.0 electrons in it, about 2.7 eV above the valence band.", "A learned potential (PET-OMat) gave DFT its first guesses, and found no other low minimum by pushing the atoms around this vacancy. Also relaxed: O2, 0.34 eV higher (its largest move is O's 0.09 Å and its highest filled level lies about 3.0 eV above the valence band).", "The remaining notes are on the crystal's structure and ground state.", "The crystal lies 13 meV per atom above another structure of this formula, a measured one (COD 2300296) in space group P2_1/c."]}, "run_times": {"this_property": ["The learned potential PET-OMat, relaxations of a supercell with a vacancy (95 atoms, 2 defect positions): 70 s on 16 vCPUs (AMD EPYC).", "r²SCAN relaxation in a fixed cell, 3 runs (9 k-points): from 54 s (96 atoms, 4 steps) to 88 s (95 atoms, 7 steps) on 16 vCPUs (AMD EPYC), summing to 3.5 min.", "r²SCAN single point, 7 runs (95 atoms): from 32 s (9 k-points) to 96 s (3×3×3 k-mesh) on 16 vCPUs (AMD EPYC), summing to 8.0 min.", "r²SCAN single point, 2 runs (24 atoms): 10 s (36 k-points) and 20 s (108 k-points) on 4 vCPUs (AMD EPYC).", "Together these used 3.4 vCPU-hours.", "Its runs, timed or not, include those on the perfect crystal, but not any shared ones behind its element's energy."]}}